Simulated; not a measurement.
{"formula": "W3Se2S4", "space_group": "P3m1", "property": "spin–orbit splittings at the band edges", "method": {"name": "r²SCAN with spin–orbit coupling", "program": "dft", "known_error": "In our tests on 11 semiconductors with no atom heavier than tellurium, r²SCAN's split-off energies were typically 5% under the measured ones (in Carrier and Wei, arXiv:cond-mat/0403409), while its gaps are usually too narrow, and its spin splittings have had only one test against measurement (Sakano et al., arXiv:1205.3005)."}, "notes": ["The bands, and so the gap, were made self-consistent with spin–orbit coupling, with no atom moved.", "The remaining notes are on the crystal's structure and ground state.", "With spin–orbit coupling a gap in r²SCAN+rVV10 is usually too narrow, so it needn't be nearer the real one than the gap without."], "caution": "The crystal's structure or ground state is in some doubt; see the notes after the results.", "values": {"r²SCAN_gap_without_the_coupling_eV": 1.05, "r²SCAN_gap_with_the_coupling_eV": 0.81, "valence_top_at": "H", "conduction_bottom_at": "H", "valence_spin_splitting_meV": 430, "conduction_spin_splitting_meV": 9}, "structure": {"cell": {"a": 3.21, "c": 19.662}, "sites": [["W", "1a", 0, 0, 0], ["W", "1a", 0, 0, 0.3569], ["W", "1b", "1/3", "2/3", 0.6729], ["Se", "1b", "1/3", "2/3", 0.0864], ["Se", "1b", "1/3", "2/3", 0.9136], ["S", "1a", 0, 0, 0.5941], ["S", "1a", 0, 0, 0.7517], ["S", "1b", "1/3", "2/3", 0.2781], ["S", "1b", "1/3", "2/3", 0.4357]], "relaxed_in": "r²SCAN+rVV10", "starting_structure": "a calculated one from the Alexandria database"}, "ground_state": {"method": "r²SCAN+rVV10", "program": "dft", "energy_above_hull_meV_per_atom": 20, "magnetic_order": "none"}, "notes_on_the_results": {"notes": ["Without the coupling, neither edge is a threefold level that lies clear of the other bands, so no split-off energy is given.", "Spins at the valence edge: the band's two branches lie 431 meV apart, with their spins along [0 0 1]. The edge is a valley away from the k-points at which time reversal makes them meet, so it has no linear coefficient.", "Spins at the conduction edge: the band's two branches lie 8.9 meV apart. The edge is a valley away from the k-points at which time reversal makes them meet, so it has no linear coefficient.", "The remaining notes are on the crystal's structure and ground state.", "At its size, the gap in r²SCAN+rVV10 is typically 20 to 40% too narrow, by our tests, and can be under half the real one."]}, "run_times": {"this_property": ["r²SCAN single point, 2 runs (9 atoms): 9 s (98 k-points) and 14 s (288 k-points) on 4 vCPUs (AMD EPYC).", "r²SCAN single point with band energies, 2 runs (9 atoms, 98 k-points): 11 s (bands at 15 k-points) and 18 s (bands at 72 k-points) on 4 vCPUs (AMD EPYC).", "r²SCAN+SOC single point with band energies (9 atoms, 98 k-points, with a search for the band edges over many further k-points): 19 s on 16 vCPUs (AMD EPYC).", "Together these used 8.5 vCPU-minutes."]}}